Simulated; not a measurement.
{"formula": "Co3Si", "space_group": "Pmmn", "property": "plasma frequency and Fermi velocity", "method": {"name": "r²SCAN", "program": "The DFT code and BoltzTraP2 26.3.1", "known_error": "In our tests on 28 metals, its plasma frequencies missed the measured ones by 13% in the median and were mostly too high, most of all in the magnets Fe and FeSn, at 1.7 and 2.6 times the measured."}, "notes": ["BoltzTraP2 interpolated the bands from 952 irreducible k-points. The sums over the Fermi surface are at 300 K, without spin–orbit coupling. The plasma frequency is Drude's, unscreened. All electrons are taken to have one mean free path λ, which isn't calculated. Correlations that make electrons heavier are left out.", "These are the figures of the magnetic order that is given, and can change much with that order.", "The remaining notes are on the crystal's structure and ground state.", "r²SCAN puts the magnetic metals Cr, Fe and Co too low in energy beside many of their compounds, so one that has been made can seem unstable, most of all where that element is among its competing phases.", "r²SCAN can give a metal moments that are too large, or that the real one lacks, and can choose the wrong order."], "structure": {"origin_choice": 2, "cell": {"a": 4.011, "b": 4.878, "c": 4.319}, "sites": [["Co", "2a", 0.25, 0.25, 0.1513], ["Co", "4e", 0.25, 0.0022, 0.6569], ["Si", "2b", 0.25, 0.75, 0.1627]], "relaxed_in": "r²SCAN", "starting_structure": "a calculated one from the Alexandria database"}, "values": {"plasma_frequency_eV": 5.1, "rms_fermi_velocity_1e5_m_per_s": 2.98, "resistivity_times_mean_free_path_1e-16_ohm_m2": 9.16, "lowest_plasma_frequency_eV": 4.54, "highest_plasma_frequency_eV": 5.86, "resistivity_times_mean_free_path_along_best_axis_1e-16_ohm_m2": 8.22, "resistivity_times_mean_free_path_along_worst_axis_1e-16_ohm_m2": 11.4, "spin_polarisation_of_current_percent": 80}, "ground_state": {"method": "r²SCAN", "program": "dft", "energy_above_hull_meV_per_atom": 81, "magnetic_order": "ferromagnetic"}, "notes_on_the_results": {"notes": ["The plasma frequency is 5.86 eV along a, 4.81 along c and 4.54 along b, with a root mean square of 5.10.", "The resistivity times λ is 8.22 × 10⁻¹⁶ Ω m² along a, 8.47 along b and 11.4 along c, with a harmonic mean of 9.16.", "The mean plasma frequency is 4.84 eV for the majority spin and 1.61 eV for the minority spin, which add in squares. In these sums the two spins have 0.18 and 1.00 states per eV and atom, with root-mean-square velocities of 7.20 and 1.02 × 10⁵ m/s. With one relaxation time, the current's spin polarisation is 80%, in favour of the majority spin.", "The remaining notes are on the crystal's structure and ground state.", "Another structure of this formula, one built by analogy with a form of Fe₃Si, in space group Fm-3m, lies 81 meV per atom below the crystal."]}, "run_times": {"this_property": ["r²SCAN single point with band energies, 6 runs (8 atoms, 1,008 k-points, spin-polarised): from 14 s (bands at 160 k-points) to 25 s (bands at 320 k-points) on 16 vCPUs (AMD EPYC), summing to 2.0 min.", "BoltzTraP2, band interpolation and Boltzmann transport, 3 runs (8 atoms, 16 bands): from 26 s (160 irreducible k-points) to 27 s (390 irreducible k-points) on 4 vCPUs (AMD EPYC), summing to 79 s.", "Together these used 38 vCPU-minutes."]}}